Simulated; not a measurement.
{"formula": "Zr4MnPd", "space_group": "P4/mcc", "property": "magnetic ground state among collinear orders", "method": {"name": "r²SCAN", "program": "dft", "known_error": "On metals of V to Ni other than oxides and halides in our tests, it told rightly whether a magnet has a net moment or is an antiferromagnet in 82 of 96, made strong magnets' net moments 14% too large on average, and gave moments to 13 of 22 that have no magnetic order. Its competing phases and elements may have used any of our builds. Put on one zero, their energies agreed within 0.13 meV per atom in nine of ten, but about one magnetic run in fifty ended in another state."}, "notes": ["The moments are spins alone, and a site's is that within a sphere whose radius is about 0.4 of its atom's shortest bond.", "Plain r²SCAN's moments in the antiferromagnetic metals that we tested were about right where the measured ones are large, but 1 to 2 μB too high where those are about 2 μB or less. Plain r²SCAN also gives moments, small or large, to many metals that have no magnetic order."], "caution": "Some of these results are doubtful; see the notes after them.", "values": {"magnetic_order": "antiferromagnetic", "kind_of_order_is_decided_in_this_method": true, "net_moment_μB_per_formula_unit": 0.0, "site_moments_μB": {"Mn": [3.16, -3.16]}, "list_of_orders": [{"order": "the ground state's order (spins opposed in all of the Mn–Mn pairs at 2.74 Å and all at 6.62 Å)", "energy_meV_per_magnetic_atom": -51}, {"order": "spins opposed in none of the Mn–Mn pairs at 2.74 Å and all at 6.62 Å", "energy_meV_per_magnetic_atom": -21}, {"order": "spins opposed in half of the Mn–Mn pairs at 2.74 Å and all at 6.62 Å", "energy_meV_per_magnetic_atom": -16.0}, {"order": "spins opposed in none of the Mn–Mn pairs at 2.74 Å and half at 6.62 Å", "energy_meV_per_magnetic_atom": -4.5}, {"order": "parallel spins", "energy_meV_per_magnetic_atom": 0}]}, "structure": {"cell": {"a": 6.703, "c": 5.367}, "sites": [["Zr", "8m", 0.1575, 0.3365, 0], ["Mn", "2a", 0, 0, 0.25], ["Pd", "2c", 0.5, 0.5, 0.25]], "relaxed_in": "r²SCAN", "starting_structure": "a calculated one from the Alexandria database"}, "ground_state": {"method": "r²SCAN", "program": "dft", "energy_above_hull_meV_per_atom": 54}, "notes_on_the_results": {"notes": ["By their coarse meshes of k-points, the list's energies can be several meV off.", "Spins are opposed in all of the Mn–Mn pairs at 2.68 Å. The spins form alternating (112) layers, 2.3 Å apart.", "This is the lowest state found from ten collinear starts. The list's distances and energies, per Mn, are from rougher runs with fewer k-points, on the structure relaxed from parallel spins. With the two compared states relaxed and with the full k-points, this state lies 89 meV per Mn below parallel spins. The list leaves out further states, from −2.7 up."]}}